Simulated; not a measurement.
{"formula": "NbRh2Zn", "space_group": "Pmmn", "property": "plasma frequency and Fermi velocity", "method": {"name": "r²SCAN", "program": "The DFT code and BoltzTraP2 26.3.1", "known_error": "In our tests on 28 metals, its plasma frequencies missed the measured ones by 13% in the median and were mostly too high, most of all in the magnets Fe and FeSn, at 1.7 and 2.6 times the measured."}, "notes": ["BoltzTraP2 interpolated the bands from 300 irreducible k-points. The sums over the Fermi surface are at 300 K, without spin–orbit coupling. The plasma frequency is Drude's, unscreened. All electrons are taken to have one mean free path λ, which isn't calculated. Correlations that make electrons heavier are left out."], "caution": "The crystal's structure or ground state is in some doubt; see the notes after the results.", "values": {"plasma_frequency_eV": 4.22, "rms_fermi_velocity_1e5_m_per_s": 4.16, "resistivity_times_mean_free_path_1e-16_ohm_m2": 12.5, "lowest_plasma_frequency_eV": 3.27, "highest_plasma_frequency_eV": 5.18, "resistivity_times_mean_free_path_along_best_axis_1e-16_ohm_m2": 8.29, "resistivity_times_mean_free_path_along_worst_axis_1e-16_ohm_m2": 21.2}, "structure": {"origin_choice": 2, "cell": {"a": 4.467, "b": 5.716, "c": 4.562}, "sites": [["Nb", "2a", 0.25, 0.25, 0.1851], ["Rh", "4e", 0.25, 0.0031, 0.6969], ["Zn", "2b", 0.25, 0.75, 0.2074]], "relaxed_in": "r²SCAN", "starting_structure": "a calculated one from the Open Quantum Materials Database"}, "ground_state": {"method": "r²SCAN", "program": "dft", "energy_above_hull_meV_per_atom": 46, "magnetic_order": "none"}, "notes_on_the_results": {"notes": ["The plasma frequency is 5.18 eV along a, 3.98 along b and 3.27 along c, with a root mean square of 4.22. On their own k-mesh, these sums have 0.57 states per eV and atom at the Fermi level.", "The resistivity times λ is 8.29 × 10⁻¹⁶ Ω m² along a, 13.7 along b and 21.2 along c, with a harmonic mean of 12.5.", "The remaining notes are on the crystal's structure and ground state.", "The crystal lies 46 meV per atom above another structure of this formula, one from OQMD in space group I4/mmm."]}, "run_times": {"this_property": ["r²SCAN single point with band energies (8 atoms, 360 k-points, bands at 120 k-points): 27 s on 4 vCPUs (Intel Xeon).", "r²SCAN single point with band energies, 2 runs (8 atoms, 360 k-points): 6 s (bands at 300 k-points) and 12 s (bands at 320 k-points) on 16 vCPUs (AMD EPYC).", "BoltzTraP2, band interpolation and Boltzmann transport, 2 runs (8 atoms, 6 bands): 4 s (120 irreducible k-points) and 4 s (300 irreducible k-points) on 4 vCPUs (AMD EPYC).", "Together these used 7.1 vCPU-minutes."]}}